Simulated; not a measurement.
{"fragment": "MoBr4", "formula": "MoBr4", "face": "Mo(111)", "about": "Part of a network of reactions for the thermal atomic layer deposition of Mo on itself. The slab was cut from the crystal at rev-vdW-DF2's lattice (a = 3.149 Å), and is 9.7 Å thick, with its lowest 50% of atoms held. In rev-vdW-DF2 its surface energy is 8% above that of the lowest face that was tried, (110). In rev-vdW-DF2's tests of this slab with Cl, CO and an adatom, a finer k-mesh than the energies' moved an energy of adsorption by up to 0.03 eV (1.5%), a wider cell (where the site was the same) by 0.010 eV (0.6%), and more held layers by 0.06 eV (3.7%), where the percentages are of those energies' mean size.", "method": "Plane-wave PAW DFT. rev-vdW-DF2 made the structures and vibrations, from starts that learned potentials proposed, and r²SCAN+rVV10, optB88-vdW and RPBE are single points on those structures. optB88-vdW is close kin to rev-vdW-DF2, so their agreement shows little, and RPBE has no dispersion, so it binds large fragments too weakly. A star marks what is adsorbed. Each fragment is alone in its cell on a clean face, where a film that grows is crowded and rough. Energies are electronic, with no zero-point energy unless they say so. The slab is Mo84, with its lowest 42 atoms held, in a cell of 1.20 nm² by 27.5 Å, with a dipole correction. Its k-mesh is 2×2 shifted for structures and 3×3 shifted for energies, which are extrapolated from a Gaussian smearing of 0.2 eV. Each energy had a search for lower electronic states. rev-vdW-DF2's also tested for a magnet, and the other methods have spin only where it found one. Free molecules and solids were relaxed in rev-vdW-DF2 too, in cells and meshes of their own, and each method has one cutoff for them and the slab. Atoms count as bonded within 1.22 times the sum of their covalent radii plus 0.1 Å, and hollows of different stacking aren't told apart. Wavenumbers are with the slab held still, so by the reduced mass the stretch of a bond to one of its atoms is too low, by up to about half where that atom is much the lighter.", "search": "The learned potential PET-MAD relaxed 112 starts, which were made by bringing the free molecule down onto the face, so a form that lies behind a barrier isn't among them. Another learned potential relaxed 144 more starts. DFT relaxed 2 of the proposed structures.", "known_errors": ["Against 9 binding energies of H, O and small molecules on Ru, Rh and Ir, derived from measurements, the mean absolute error was 0.33 eV (29% of the mean size) in rev-vdW-DF2, 0.49 (43%) in r²SCAN+rVV10, 0.33 (29%) in optB88-vdW and 0.29 (25%) in RPBE. In rev-vdW-DF2, all of them were too strong. RPBE's error is mostly that of NH₃ and two alkanes, which it binds too weakly or not at all. In rev-vdW-DF2, 7 differences between them of over 0.2 eV (0.61 on average) were 25% off, and 100% had the right sign. So rev-vdW-DF2 missed our pass mark (0.2 eV and 25%, with differences under 50% off and 85% right in sign). Trends between faces are barely tested. No measured case had a halogen, a precursor or a large ligand, or was on Mo or a compound.", "In all 26 whole reactions that were checked against tabulated enthalpies (of metal halides, carbonyls and RuO₄), all four methods put the way from the gaseous precursor to the film too far uphill, by a mean 1.6 to 1.9 eV a molecule (47% to 57% of the mean size). Their spread doesn't show this error, and how it's shared among the steps is unknown.", "A random 75 early fragments were searched again, about three times as hard and from another seed. In rev-vdW-DF2 that found a state over 0.1 eV lower (3% of a mean formation energy) in 6 of them, by at most 0.8 eV. The larger ones among them had had about 50 to 65 starts on PET-MAD, where later ones have 112."], "first_starts_that_became_something_else_on_PET-MAD": {"MoBr2* + 2 Br*": 69, "MoBr* + 3 Br*": 40, "MoBr3* + Br*": 3}, "outcome": "No minimum was found in which it stays whole. In rev-vdW-DF2 the lowest of its starts relaxed to MoBr* + 3 Br*.", "run_times": ["a search for a fragment's poses with the learned potential PET-MAD (89 atoms): 427 s on 16 vCPUs (AMD EPYC).", "relaxations with a learned potential, and not DFT (89 atoms): 19 s on one shared H100.", "rev-vdW-DF2 relaxation of a slab, 3 runs (84 to 89 atoms): 71 to 1,031 s each on 16 vCPUs (AMD EPYC, Intel Xeon).", "rev-vdW-DF2 single point on a slab, with a search for lower electronic states, 2 runs (84 atoms): 73 to 595 s each on 16 vCPUs (AMD EPYC, Intel Xeon).", "r²SCAN+rVV10 single point on a slab, with a search for lower electronic states (84 atoms): 220 s on 16 vCPUs (AMD EPYC).", "optB88-vdW single point on a slab, with a search for lower electronic states (84 atoms): 70 s on 16 vCPUs (AMD EPYC).", "RPBE single point on a slab, with a search for lower electronic states (84 atoms): 80 s on 16 vCPUs (AMD EPYC)."]}